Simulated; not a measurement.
{"material": "amorphous Si₆₂B₁₈H₁₅C₅ at 2.402 g/cm³", "nominal_atomic_percent": {"B": 18.0, "C": 5.0, "H": 15.0, "Si": 62.0}, "how_its_cells_were_made": "Learned potentials (NEPs) cooled 6 melts of about 112 atoms (starting temperature 2200 to 2700 K) at 4.8 to 23 K/ps, at the stated density. Of several coolings of each, the amorphous one of lowest energy was annealed by the learned potential PET-MAD. The amorphous ones were 6 from NEP89. VASP, in r²SCAN+rVV10 without spin, then relaxed each glass's atoms at 0 K. Springs hindered gas molecules from forming while it was hot. The density is an input. So fast a quench leaves far more dangling bonds than a real film has, and the composition may really crystallise or unmix.", "remarks": ["Some of these results are doubtful; see the notes after them."], "cell": "Number 5 of 6. One cell's values scatter about the glass's.", "atoms_in_the_cell": {"B": 19, "C": 6, "H": 17, "Si": 69}, "structure": {"method": "A learned potential's quench, last relaxed in r²SCAN+rVV10 by our DFT code.", "cubic_cell_side_angstrom": 11.556, "positions_angstrom": {"B": [[2.68, 2.01, 4.84], [3.29, 3.83, 8.01], [11.38, 8.67, 5.43], [3.11, 1.06, 6.32], [3.45, 3.6, 5.02], [11.32, 0.11, 6.09], [4.61, 9.43, 5.1], [2.27, 6.66, 1.34], [0.15, 10.29, 5.05], [2.76, 4.56, 6.39], [8.24, 4.64, 11.02], [4.23, 2.19, 7.44], [4.22, 2.18, 5.67], [6.34, 2.3, 9.25], [8.87, 6.28, 2.64], [4.29, 3.73, 6.56], [2.7, 4.57, 0.89], [4.99, 4.53, 0.76], [10.69, 7.86, 2.1]], "C": [[5.69, 5.84, 1.25], [10.0, 6.52, 1.54], [1.44, 5.43, 0.64], [5.61, 1.59, 8.0], [7.92, 6.28, 10.66], [3.83, 4.4, 11.31]], "H": [[6.6, 4.37, 7.79], [10.62, 2.58, 11.36], [7.47, 2.66, 8.92], [8.83, 4.48, 0.52], [5.28, 3.5, 1.34], [3.29, 7.02, 0.81], [3.88, 4.19, 4.08], [5.63, 9.83, 4.61], [2.95, 4.17, 2.0], [6.31, 1.64, 7.14], [5.86, 2.84, 3.65], [5.28, 4.38, 6.52], [5.76, 3.25, 9.72], [5.22, 1.76, 5.17], [10.83, 5.57, 6.39], [7.18, 4.04, 11.09], [4.91, 6.48, 1.68]], "Si": [[5.15, 11.35, 8.09], [8.37, 6.01, 5.93], [8.26, 10.29, 6.69], [10.65, 11.24, 1.01], [1.4, 3.67, 5.13], [7.85, 6.51, 8.79], [3.38, 2.62, 11.14], [3.83, 11.28, 10.0], [6.85, 1.15, 10.89], [9.61, 7.76, 8.07], [1.29, 3.44, 7.6], [7.53, 9.55, 2.54], [8.5, 2.28, 6.12], [9.11, 3.09, 4.1], [7.77, 0.31, 5.07], [2.8, 1.88, 8.99], [9.25, 3.68, 9.51], [8.07, 4.33, 7.57], [10.65, 9.49, 9.25], [4.63, 7.17, 9.76], [4.54, 0.17, 2.39], [0.71, 0.93, 9.39], [3.71, 10.67, 6.41], [11.53, 7.78, 10.56], [8.02, 7.72, 3.85], [2.91, 6.44, 5.76], [1.21, 7.75, 6.6], [7.08, 3.25, 2.9], [1.54, 10.51, 3.65], [9.95, 1.41, 9.36], [6.41, 6.27, 4.7], [2.51, 1.02, 3.12], [6.3, 6.89, 11.41], [1.27, 5.79, 10.36], [9.41, 8.39, 5.76], [7.77, 1.53, 1.5], [9.53, 6.78, 11.36], [7.25, 10.43, 10.57], [4.75, 0.92, 0.23], [2.42, 6.76, 3.41], [11.41, 4.51, 9.07], [6.99, 5.51, 2.55], [9.83, 9.62, 2.38], [4.22, 9.58, 1.56], [0.94, 8.18, 1.19], [0.25, 7.77, 3.77], [6.75, 0.1, 3.03], [1.13, 1.53, 6.21], [9.67, 0.58, 7.19], [10.04, 11.34, 4.21], [11.4, 5.15, 1.55], [4.92, 7.61, 5.88], [3.33, 9.0, 3.63], [3.19, 9.01, 9.83], [6.34, 9.03, 0.66], [5.96, 7.62, 7.97], [3.45, 5.17, 9.63], [9.48, 11.0, 10.59], [1.76, 2.02, 1.14], [9.95, 1.49, 2.5], [11.31, 6.28, 7.63], [9.67, 5.31, 4.16], [0.43, 5.3, 3.78], [0.45, 10.78, 7.86], [2.28, 9.42, 7.75], [11.17, 2.9, 1.16], [1.14, 0.12, 11.54], [6.78, 9.75, 8.39], [2.31, 9.73, 0.26]]}}, "density": {"method": "It's an input.", "g_per_cm3": 2.4}, "pressure": {"method": "The static pressure at that density, in r²SCAN+rVV10 by our DFT code.", "known_error": "It was within 1.5 GPa of VASP's in 19 films. It depends on the quench, and isn't a prediction of a deposited film's stress.", "gpa": 4.5}, "thermal_conductivity": {"method": "Calculated by the harmonic theory of Allen and Feldman, in r²SCAN+rVV10 without spin, by our plane-wave PAW DFT code. That relaxed the cell's atoms again at its volume, to 0.003 eV/Å, and found its force constants by perturbation theory, at 500 eV and the k-point (¼, ¼, ¼). They were interpolated to 4×4×4 wavevectors. The long-ranged forces of the Born charges are left out in this cell, where the filled and empty levels at that k-point, which may be a defect's, lie within 0.5 eV, and the levels there are smeared by 0.05 eV. A mode's diffusivity sums its couplings to the others by the heat flux, and we gave that sum's delta function a Gaussian's standard deviation of 1.3 meV, which is four spacings of the lower half of the modes. The modes have Bose–Einstein statistics, and the structure is frozen at every temperature. Anharmonicity, the long free paths of sound waves, any electrons' heat and a film's interfaces are left out.", "known_error": "It failed its check, and can read far too low. For 17 films of silicon nitride, silicon and carbon at room temperature, it gave a median 0.7 of the measured value, and 0.4 to 1.0 for eight in ten. It told them apart no better than one constant does. Hydrogenated silicon came out at a third of the measured value, and a bulk diamond-like carbon at under a tenth. Three carbon films read 0.8 to 1.5 at room temperature, and 0.4 to 0.9 at 100 K.", "cautions": ["Some of these results are doubtful; see the notes after them."], "at_300_k_w_per_m_k": 0.668, "along_x_y_and_z_at_300_k_w_per_m_k": [0.614, 0.692, 0.697], "by_temperature_w_per_m_k": {"100 K": 0.382, "150 K": 0.511, "200 K": 0.588, "250 K": 0.637, "300 K": 0.668, "400 K": 0.703, "500 K": 0.722, "600 K": 0.732}, "notes_on_the_results": {"cautions": ["In this cell, halving or doubling the Gaussian changes the value at 100 K by 10%."]}}, "notes_on_the_results": {"remarks": ["The cells together hold free molecules, which a real film might lose: 1 CH4."]}, "run_times": ["r²SCAN+rVV10 relaxation, perturbation theory and Allen–Feldman sums in our DFT code (111 atoms): 608 s on 16 vCPUs (AMD EPYC)."]}